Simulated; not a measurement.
{"formula": "Lu2V2O7", "space_group": "P1", "property": "relaxed structure and formation energy", "method": {"name": "r²SCAN+U (U = 1 eV on V)", "program": "dft", "known_error": "On oxides and halides with a U in our tests, it missed measured formation enthalpies by 0.03 eV per atom and volumes by 1% on average. Its competing phases and elements may have used any of our builds. Put on one zero, their energies agreed within 0.13 meV per atom in nine of ten, but about one magnetic run in fifty ended in another state."}, "notes": ["A learned potential took the relaxation's first steps, and DFT finished it. No distortion of lower symmetry was looked for, except any that an order of spins or orbitals brings, so the crystal may be unstable against one.", "The hull is built from a list of measured and predicted phases of these elements, in the same method. Most of those were relaxed by a learned potential and then loosely by DFT, which in a few left the potential's cell as it was.", "The energies of the metals with a U, and of O₂, F₂ and Cl₂, each have a shift that is fitted to measured formation enthalpies.", "A label such as Lu1 counts that element's sites, in the structure's order.", "The crystal's structure is within 0.1 Å of space group P-1.", "The formation energy is relative to hcp Lu (ferromagnetic in r²SCAN, unlike the real metal; the moments lower that metal by about 25 meV per Lu atom), V's fitted energy and O₂'s fitted energy.", "In our tests on oxides, the gap in r²SCAN with a U missed measured ones by 0.5 eV on average, and was about as often too wide as too narrow.", "r²SCAN+U can choose the wrong magnetic order, or give one to a crystal that really has none.", "With a U, an order of the d orbitals can distort a crystal far more than it really does."], "caution": "Some of these results are doubtful; see the notes after them.", "values": {"formation_energy_eV_per_atom": -3.154, "energy_above_hull_meV_per_atom": 58, "band_gap_eV": 0.67, "gap_is_direct": false, "least_direct_gap_eV": 0.77, "density_g_per_cm3": 6.11, "volume_Å3_per_atom": 13.92, "magnetic_order": "ferromagnetic", "kind_of_order_is_decided_in_this_method": false, "net_moment_μB_per_formula_unit": 2.0, "dimensions_of_bonding": 3, "is_polar": false, "nearest_neighbours_Å": {"V–O": 1.66, "Lu–O": 2.12}, "neighbours": {"Lu1, Lu2, Lu3 and Lu4": "6 O at 2.12 to 2.31 Å", "V1": "5 O at 1.84 to 2.15 Å [VO₅ trigonal bipyramid]", "V2": "4 O (1 at 1.72, 2 at 1.79 and 1 at 1.80 Å) [VO₄ tetrahedron, angles 105 to 119°]", "V3": "4 O (1 at 1.66, 1 at 1.75 and 2 at 1.77 Å) [VO₄ tetrahedron, angles 106 to 117°]", "V4": "5 O (4 at 1.80 to 1.89 and 1 at 2.16 Å) [VO₅ trigonal bipyramid]", "O1, O2, O5, O6, O7, O8, O9, O12, O13 and O14": "1 V at 1.75 to 1.86 Å and 2 Lu at 2.12 to 2.31 Å", "O3": "2 V at 1.66 and 1.92 Å (173° apart)", "O4": "2 V at 1.72 and 1.84 Å (172° apart)", "O10 and O11": "2 V (1 at 1.89 to 1.90 and 1 at 2.15 to 2.16 Å) and 2 Lu at 2.21 to 2.24 Å"}, "shortest_distances_of_other_pairs_Å": {"V–V": 3.08, "Lu–V": 3.23, "Lu–Lu": 3.44}, "lowest_mixture_of_other_formulas": [{"formula": "LuVO4", "space_group": "I4_1/amd", "share_of_atoms": 0.545, "formation_energy_eV_per_atom": -3.176, "structure_is_from": "the Materials Project"}, {"formula": "LuVO3", "space_group": "Pnma", "share_of_atoms": 0.455, "formation_energy_eV_per_atom": -3.254, "structure_is_from": "the Materials Project"}], "energy_above_that_mixture_meV_per_atom": 58}, "measured": ["Measured on Lu2V2O7 (Fd-3m): net moment 0.176 μB/atom (at 5 K, by magnetisation measurements, on a polycrystal)."], "structure": {"cell": {"a": 5.667, "b": 7.197, "c": 8.057, "alpha": 84.3, "beta": 81.08, "gamma": 70.83}, "sites": [["Lu", "1a", 0, 0, 0], ["Lu", "1a", 0.0175, 0.4924, 0.5005], ["Lu", "1a", 0.6219, 0.8105, 0.8109], ["Lu", "1a", 0.64, 0.3031, 0.3127], ["V", "1a", 0.0523, 0.4843, 0.0976], ["V", "1a", 0.0926, 0.9655, 0.5633], ["V", "1a", 0.5417, 0.3391, 0.7522], ["V", "1a", 0.5778, 0.8231, 0.2194], ["O", "1a", 0.2412, 0.9524, 0.7467], ["O", "1a", 0.2643, 0.4499, 0.2603], ["O", "1a", 0.3076, 0.4206, 0.9065], ["O", "1a", 0.3347, 0.8804, 0.4043], ["O", "1a", 0.3751, 0.8512, 0.0591], ["O", "1a", 0.3978, 0.3476, 0.5732], ["O", "1a", 0.7085, 0.0951, 0.8165], ["O", "1a", 0.709, 0.5104, 0.7255], ["O", "1a", 0.7201, 0.0097, 0.2338], ["O", "1a", 0.7596, 0.5721, 0.3053], ["O", "1a", 0.8716, 0.737, 0.0092], ["O", "1a", 0.9143, 0.2884, 0.0838], ["O", "1a", 0.9286, 0.7866, 0.5938], ["O", "1a", 0.9301, 0.2119, 0.4943]], "relaxed_in": "r²SCAN+U (U = 1 eV on V)", "before_relaxation": {"source": "a calculated one from the Alexandria database", "space_group": "C2/m", "cell": {"a": 6.49, "b": 9.36, "c": 5.23, "beta": 100.28}, "sites": [["Lu", "4g", 0, 0.3141, 0], ["V", "4i", 0.25, 0, 0.3953], ["O", "2c", 0, 0, 0.5], ["O", "4i", 0.429, 0, 0.7243], ["O", "8j", 0.2256, 0.1653, 0.2025]]}}, "notes_on_the_results": {"notes": ["The crystal's relaxation began in space group C2/m with 11 atoms in the primitive cell, and didn't keep that symmetry.", "Through its 6 O, each Lu shares edges with 3 Lu and 1 V, and corners with 5 V. Through their 5 O, V1 and V4 each share edges with 2 Lu and 1 V, and corners with 4 Lu and 1 V (V–O–V 172 to 173°). Through their 4 O, V2 and V3 each share corners with 6 Lu and 1 V (V–O–V 172 to 173°).", "Another structure of this formula, one from the Materials Project in space group Fd-3m, lies 23 meV per atom below the crystal. That structure has a formation energy of −3.177 eV per atom and 11.0 Å³ per atom, and is listed with 22 atoms in its primitive cell. On its own mesh of k-points, that structure's gap is 0.6 eV in r²SCAN+U (a full calculation may find another magnetic order, and a gap that differs by about 1 eV).", "The magnetic order is undecided, since the lowest states are too close to rank with confidence.", "The gap depends on the order: in r²SCAN+U and on the same k-points, another state, with opposed spins and no net moment, has a gap that is 0.13 eV wider.", "Occupations of the d shells' natural orbitals, out of 1 for each spin, with U = 1 eV on V: V4, majority 0.93, 0.50, 0.30, 0.28, 0.25 and minority 0.26, 0.24, 0.23, 0.13, 0.11; V3, majority 0.45, 0.40, 0.33, 0.32, 0.31 and minority 0.32, 0.31 × 2, 0.25, 0.23; V1, majority 0.91, 0.86, 0.26, 0.25, 0.22 and minority 0.21 × 2, 0.19, 0.09 × 2; V2, majority 0.79, 0.37, 0.31, 0.30, 0.28 and minority 0.28, 0.27, 0.26, 0.21, 0.16.", "The electrons with a U may settle in several states, and this is the lowest that a search found in this cell. The orbitals with a U have less symmetry than the starting structure, and the atoms were free to follow.", "The band gap is indirect, from the zone-boundary point k = (0.5, 0.5, 0.5) to the zone-boundary point k = (0, 0.5, 0.5). Both edges of the gap belong to the majority spin. The least direct gap within one spin lies at a point near k = (0.09, 0.48, 0.2). Here k is in the reciprocal axes of the conventional cell."]}, "run_times": {"relaxation_and_ground_state": ["The learned potential PET-OMat, first guess at the structure, which DFT may not use (11 atoms): 12 s on 4 vCPUs (AMD EPYC).", "r²SCAN+U single point, 13 runs (11 atoms): from 15 s (64 k-points, spin-polarised) to 36 s (160 k-points, spin-polarised, light settings) on 4 vCPUs (AMD EPYC), summing to 5.4 min.", "r²SCAN+U single point, 23 runs (spin-polarised): from 13 s (11 atoms, 192 k-points, light settings) to 3.7 min (44 atoms, 72 k-points) on 16 vCPUs (AMD EPYC), summing to 18 min.", "r²SCAN+U search for the lowest filling of the orbitals, 2 runs (11 atoms, 3×3×3 k-mesh, spin-polarised, light settings): 54 s to 1.9 min each on 4 vCPUs (AMD EPYC).", "r²SCAN+U search for the lowest filling of the orbitals (44 atoms, 6 k-points, spin-polarised, light settings): 39 s on 16 vCPUs (AMD EPYC).", "r²SCAN+U relaxation, 7 runs (spin-polarised): from 19 s (11 atoms, 240 k-points, 2 steps) to 13 min (44 atoms, 72 k-points, 20 steps) on 16 vCPUs (AMD EPYC), summing to 16 min.", "r²SCAN+U single point with band energies, 3 runs (22 atoms, 140 k-points, spin-polarised): from 72 s (bands at 15 k-points) to 2.1 min (bands at 238 k-points) on 16 vCPUs (AMD EPYC), summing to 4.9 min.", "Together these used 11 vCPU-hours."]}}